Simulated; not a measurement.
{"formula": "Cu3O2(BO3)", "space_group": "P2_1/c", "property": "refractive index and optical absorption", "method": {"name": "r²SCAN by independent particles, moved to HSE06's gap, without excitons, local fields, phonons or spin–orbit coupling", "program": "dft"}, "notes": ["HSE06 can hold up moments and open a false gap in a compound of more than divalent copper that is really a metal.", "Coordinates of k are in the reciprocal axes of the conventional cell.", "The remaining notes are on the crystal's structure and ground state.", "r²SCAN can choose the wrong magnetic order, or give one to a crystal that really has none."], "caution": "Some of these results are doubtful; see the notes after them.", "values": {"refractive_index_at_589_nm": null, "onset_of_direct_absorption_at_1_per_μm_eV": null}, "structure": {"cell": {"a": 3.238, "b": 11.666, "c": 9.705, "beta": 101.54}, "sites": [["Cu", "2a", 0, 0, 0], ["Cu", "2d", 0.5, 0, 0.5], ["Cu", "4e", -0.0069, 0.2192, 0.4934], ["Cu", "4e", 0.509, 0.6157, 0.262], ["B", "4e", 0.4797, 0.6371, 0.7442], ["O", "4e", -0.1156, 0.0767, 0.3947], ["O", "4e", 0.0459, 0.1439, 0.0909], ["O", "4e", 0.475, 0.7388, 0.6716], ["O", "4e", 0.4325, 0.537, 0.6669], ["O", "4e", 0.4712, 0.1385, 0.6131]], "relaxed_in": "r²SCAN", "starting_structure": "a calculated one from the Materials Project"}, "ground_state": {"method": "r²SCAN", "program": "dft", "energy_above_hull_meV_per_atom": 28, "magnetic_order": "antiferromagnetic"}, "notes_on_the_results": {"notes": ["The unshifted direct gap is under 0.15 eV. The dipoles grow as one over that gap, and a shift doesn't shrink them, so the absorption near the edge can be far too high. So none of the figures in these notes is given as a value.", "Optical spectrum by independent particles, in the DFT code with r²SCAN, without excitons, local fields, phonons or spin–orbit coupling. Every transition is moved up by 1.22 eV, which makes the least direct gap 1.36 eV, as in HSE06. The band gap in HSE06 is 1.23 eV, and without phonons nothing is absorbed between the two.", "The transition across r²SCAN's least direct gap, at a point near k = (0.1, 0, −0.28), is weak: its Kane energy 2|p|²/m is 0.12 eV, as a mean over polarisations. No transition at that point up to 3.0 eV higher has a mean Kane energy of 1 eV. But absorption is strong just above that gap, from transitions at other k-points, so this one doesn't describe the edge, which is given no Kane energy.", "Averaged over polarisations, absorption reaches 1 per μm (10⁴ cm⁻¹) at 1.36 eV, which is 0.13 eV above the band gap of 1.23 eV, and 10 per μm at 1.36 eV. At 589 nm (2.10 eV) it is 46 per μm.", "Some polarisation reaches 1 per μm at 1.36 eV, and at 1.50 eV all of them do, a spread of 0.15 eV. The first polarisation lies at 50° from c and the last at 39° from a, 89° apart.", "Up to 8 eV, the mean ε₂ has a peak of 15 at 1.9 eV.", "With the ions held, the mean permittivity is 9.75 in the static limit, for a long-wave index of 3.12 and a birefringence of 1.708. At 589 nm the mean refractive index is 2.58 (2.80 at 36° from a, 2.47 at 24° from c and 3.11 along b), with a birefringence of 0.644. That photon's energy lies above the direct gap, so the index there is the real part of a complex one, and can change fast with the wavelength. The mean index doesn't rise from 656 nm to 486, where it is 3.53 and 2.18, so it has no Abbe number.", "Sunlight (AM1.5G) offers 38.7 mA/cm² above the band gap of 1.23 eV, of which a film 500 nm thick on a mirror, with no reflection at its front, absorbs 34.5 by direct transitions. With only the radiative loss of a perfect absorber with that gap, the film's efficiency would be 29.5%.", "The shift exceeds the gap that it corrects, so the strength of the absorption near the edge is uncertain. In a magnet one shift for all transitions is crude, and those within an ion's own shell, which colour many such crystals, are missing. Local fields, which are strong in a molecule or a molecular ion, would lower the index most along its bonds, and can halve the birefringence.", "The remaining notes are on the crystal's structure and ground state.", "The crystal's relaxation moved far from the starting structure.", "Without a U, the gap in r²SCAN of a compound with moments on an open d shell can be several times too narrow."], "on_the_method": {"known_error": "Our tests don't cover a spectrum that fails its checks."}}, "run_times": {"this_property": ["HSE06 single point with band energies (36 atoms, 28 k-points, bands at 9 k-points, spin-polarised): 2.0 min on 32 vCPUs (AMD EPYC).", "r²SCAN single point with independent-particle optics, 2 runs (36 atoms, 108 k-points, spin-polarised): 2.1 min (1 k-point for the optics, 40 empty bands) and 93 min (88 empty bands) on 16 vCPUs (AMD EPYC).", "Together these used 26 vCPU-hours."]}}